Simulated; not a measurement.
{"series": "SiH3N(CH3)2* → SiH2N(CH3)2* + H* on tetragonal WSi₂(112)", "what_changes": "the layer that covers the face", "about": "These values are gathered from the members' own records, and the series may have further members that aren't given here. A pair of members is compared in the methods that have both. The methods disagree on it if two put it in opposite orders, each by more than any stated margin, and it's otherwise too close to tell if one is within that margin. Signs are counted likewise. A percentage is null where the mean size is within the margin. Agreement between methods doesn't show that they're right.", "quantities": [{"quantity": "the top above the free molecule, in eV", "methods_and_checks": ["Plane-wave PAW DFT. rev-vdW-DF2 made the structures and vibrations, from starts that learned potentials proposed, and r²SCAN+rVV10, optB88-vdW and RPBE are single points on those structures. optB88-vdW is close kin to rev-vdW-DF2, so their agreement shows little. RPBE has no dispersion, so it binds large fragments too weakly, to the slab and to each other. A star marks what is adsorbed. Energies are electronic, with no zero-point energy unless they say so. PET-MAD ran with D3 dispersion. A covered cell keeps its whole layer, and no barrier to getting through that is counted. Against 15 barriers of small molecules on Ru, Rh, Ir and NiAl, derived from measurements (three are those of functionals that match molecular beams, one of them RPBE), the mean absolute error was 0.41 eV (46% of the mean size) in rev-vdW-DF2, 0.50 (55%) in r²SCAN+rVV10, 0.35 (39%) in optB88-vdW and 0.16 (18%) in RPBE. On average rev-vdW-DF2 put the 7 from the gas 0.56 eV (77%) too low, the 5 splittings on the surface 0.29 eV (31%) too low and the 3 recombinations 0.28 eV (22%) too high. In rev-vdW-DF2, 29 differences between them of over 0.2 eV (0.87 on average) were 58% off, and 86% had the right sign. So rev-vdW-DF2 missed our pass mark (0.2 eV and 25%, with differences under 50% off and 85% right in sign). RPBE met it. Trends between faces are barely tested. No measured case had a halogen, a precursor or a large ligand, or was on Mo or a silicide. That check is of clean faces. Among spectators only two values were checked, water's binding among O on Ru and CO's barrier to burning among O on Rh (with 0.44 of a layer, against the measured 0.5), and the mean absolute error was 0.18 eV (20% of the mean size) in rev-vdW-DF2, 0.33 (37%) in r²SCAN+rVV10, 0.18 (21%) in optB88-vdW and 0.27 (30%) in RPBE. These are too few for a pass."], "members": [{"member": "none", "rev-vdW-DF2": -0.96, "r²SCAN+rVV10": -1.04, "optB88-vdW": -0.92, "RPBE": 0.15}, {"member": "N(CH3)2*, 5 in the cell, or 4.0 a nm²", "rev-vdW-DF2": 0.92, "r²SCAN+rVV10": 0.78, "optB88-vdW": 0.83, "RPBE": 2.44}, {"member": "CH3*, 6 in the cell, or 4.8 a nm²", "note": "Its own record lists doubts.", "rev-vdW-DF2": 1.08, "r²SCAN+rVV10": 1.01, "optB88-vdW": 1.04, "RPBE": 2.54}, {"member": "Br*, 8 in the cell, or 6.4 a nm²", "note": "The reactants are still whole on both sides of this saddle, so it only changes how they're bound. Its own record lists doubts. ", "rev-vdW-DF2": 0.58, "r²SCAN+rVV10": 0.47, "optB88-vdW": 0.62, "RPBE": 2.74}, {"member": "Cl*, 10 in the cell, or 8.0 a nm²", "note": "Its own record lists doubts. ", "r²SCAN+rVV10": 1.16, "optB88-vdW": 1.08, "RPBE": 2.57}, {"member": "CO*, 12 in the cell, or 9.6 a nm²", "note": "Its own record lists doubts. ", "r²SCAN+rVV10": 0.3, "optB88-vdW": 0.08, "RPBE": 0.96}, {"member": "O*, 16 in the cell, or 12.9 a nm²", "note": "Its own record lists doubts.", "rev-vdW-DF2": -0.17, "r²SCAN+rVV10": -0.28, "optB88-vdW": -0.28, "RPBE": 1.29}, {"member": "F*, 18 in the cell, or 14.5 a nm²", "note": "Its own record lists doubts. ", "r²SCAN+rVV10": -0.09, "optB88-vdW": 0.17, "RPBE": 2.16}, {"member": "Si*, 18 in the cell, or 14.5 a nm²", "note": "Its own record lists doubts.", "rev-vdW-DF2": -0.39, "r²SCAN+rVV10": -0.47, "optB88-vdW": -0.41, "RPBE": 0.67}, {"member": "W*, 23 in the cell, or 18.5 a nm²", "note": "The Si–H distance is already 1.91 Å in the minimum before this saddle, which is past what counts as a bond. Its own record lists doubts.", "rev-vdW-DF2": -3.76, "r²SCAN+rVV10": -4.28, "optB88-vdW": -3.64, "RPBE": -2.56}]}]}